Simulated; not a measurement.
{"formula": "Na4Pu3VS8", "space_group": "R-3m", "property": "relaxed structure and formation energy", "method": {"name": "r²SCAN", "program": "dft", "known_error": "On compounds of Pa to Cm in our tests, with or without rVV10, it missed over 50 measured formation enthalpies by 0.07 to 0.08 eV per atom and 147 volumes by 2.2% on average."}, "notes": ["A learned potential took the relaxation's first steps, and DFT finished it. No distortion of lower symmetry was looked for, except any that an order of spins or orbitals brings, so the crystal may be unstable against one.", "The values with spin–orbit coupling rest on a further run, with no atom moved and the spins started along c. All the others leave it out. With Pa to Cm we haven't tested the coupling's effect on the formation energy against measurement, and it can differ much between functionals and between programs.", "The hull is built from a list of measured and predicted phases of these elements, in the same method. Most of those were relaxed by a learned potential and then loosely by DFT, which in a few left the potential's cell as it was.", "In our tests the cohesive energies of 22 transition metals missed by 0.4 eV per atom on average, and a compound carries its elements' errors in proportion.", "In our tests the cohesive energies of Th to Cm missed by up to 1 eV per atom.", "The density takes Pu's mass number as 244.", "The states at the Fermi level are averaged over about 0.1 eV.", "A label such as Na1 counts that element's sites, in the structure's order.", "Our list of phases has no other structure of this formula, so none was compared.", "A partly filled 5f shell has several states in r²SCAN, and a calculation can end in one that is up to 0.1 eV per atom above the lowest, with another gap and another ranking of the magnetic orders.", "The moments on plutonium are the spins alone, without the orbital moment, which opposes the spin and is usually as large or larger. The real moments on plutonium, and their order, may be quite different, or they may vanish. With five 5f electrons plutonium's real moment is about 1 μB at most, and with six it is zero, so a larger spin here doesn't mean a larger real moment.", "Plutonium has no stable isotope, so this crystal is radioactive.", "Without a U, r²SCAN can turn an insulating sulfide or selenide with moments into a metal, as r²SCAN did GaV₄S₈ in our tests, though most such metals had no gap in HSE06 either.", "r²SCAN can give a metal moments that are too large, or that the real one lacks, and can choose the wrong order."], "caution": "Some of these results are doubtful; see the notes after them.", "values": {"formation_energy_eV_per_atom": -1.763, "energy_above_hull_meV_per_atom": 22, "cohesive_energy_eV_per_atom": 4.41, "band_gap_eV": 0.0, "states_at_fermi_level_per_eV_per_atom": 0.65, "unenhanced_sommerfeld_coefficient_mJ_per_K2_per_mol_of_atoms": 1.54, "density_g_per_cm3": 5.25, "volume_Å3_per_atom": 22.36, "magnetic_order": "ferromagnetic", "kind_of_order_is_decided_in_this_method": false, "net_moment_μB_per_formula_unit": 17.0, "formation_energy_with_spin_orbit_eV_per_atom": -1.758, "band_gap_with_spin_orbit_eV": 0.0, "states_at_fermi_level_with_spin_orbit_per_eV_per_atom": 0.74, "dimensions_of_bonding": 3, "is_polar": false, "nearest_neighbours_Å": {"V–S": 2.62, "Pu–S": 2.76, "Na–S": 2.87}, "neighbours": {"Na1": "6 S at 3.02 Å [NaS₆ octahedron, angles 87 to 93°]", "Na2": "6 S (2 at 2.87 and 4 at 2.89 Å) [NaS₆ octahedron, angles 81 to 99°]", "Pu": "6 S (4 at 2.76 and 2 at 2.77 Å) [PuS₆ octahedron, angles 82 to 98°]", "V": "6 S at 2.62 Å [VS₆ octahedron]", "S1": "3 Pu at 2.77 Å and 3 Na at 2.87 Å", "S2": "1 V at 2.62 Å, 2 Pu at 2.76 Å and 3 Na (2 at 2.89 and 1 at 3.02 Å)"}, "shortest_distances_of_other_pairs_Å": {"Na–Na": 3.96, "Pu–Pu": 3.96, "Pu–V": 3.96}, "lowest_mixture_of_other_formulas": [{"formula": "NaPuS2", "space_group": "R-3m", "share_of_atoms": 0.75, "formation_energy_eV_per_atom": -1.938, "structure_is_by_analogy": true}, {"formula": "NaVS2", "space_group": "R-3m", "share_of_atoms": 0.25, "formation_energy_eV_per_atom": -1.327, "structure_is_from": "the Materials Project"}], "energy_above_that_mixture_meV_per_atom": 22}, "structure": {"cell": {"a": 7.92, "c": 19.753}, "sites": [["Na", "3a", 0, 0, 0], ["Na", "9e", 0.5, 0, 0], ["Pu", "9d", 0.5, 0, 0.5], ["V", "3b", 0, 0, 0.5], ["S", "6c", 0, 0, 0.2454], ["S", "18h", 0.1586, 0.8414, 0.5735]], "relaxed_in": "r²SCAN", "before_relaxation": {"source": "a calculated one from the Alexandria database", "space_group": "R-3m", "cell": {"a": 7.822, "c": 19.962}, "sites": [["Na", "3a", 0, 0, 0], ["Na", "9e", 0.5, 0, 0], ["Pu", "9d", 0.5, 0, 0.5], ["V", "3b", 0, 0, 0.5], ["S", "6c", 0, 0, 0.2435], ["S", "18h", 0.1572, 0.8428, 0.5729]]}}, "notes_on_the_results": {"notes": ["Through its 6 S, Na1 shares edges with 6 Na and 6 Pu, and corners with 6 V. Through its 6 S, Na2 shares edges with 6 Na, 4 Pu and 2 V, and corners with 6 Pu. Through its 6 S, Pu shares edges with 6 Na, 4 Pu and 2 V, and corners with 6 Na. Through its 6 S, V shares edges with 6 Na and 6 Pu, and corners with 6 Na.", "The formation energy is relative to bcc Na, distorted δ-Pu (not its usual form, antiferromagnetic in r²SCAN, unlike the real metal), bcc V and orthorhombic S₈.", "The magnetic order is undecided, since the lowest states are too close to rank with confidence.", "Any gap is under 0.05 eV. Its Fermi level lies less than 0.1 eV below a gap of about 0.4 eV, with 1 hole between them for every 16 atoms. r²SCAN puts the filled 5f levels of plutonium too high and the empty ones too low, which can close a gap, and then makes its magnetic order unreliable."]}, "run_times": {"relaxation_and_ground_state": ["The learned potential PET-OMat, first guess at the structure, which DFT may not use (16 atoms): 7 s on 4 vCPUs (AMD EPYC).", "r²SCAN single point, 2 runs (16 atoms, spin-polarised): 35 s (3×3×3 k-mesh) and 45 s (4×4×4 k-mesh, light settings) on 4 vCPUs.", "r²SCAN single point, 18 runs (spin-polarised): from 15 s (16 atoms, 128 k-points, light settings) to 12 min (64 atoms, 64 k-points, light settings) on 16 vCPUs, summing to 41 min.", "r²SCAN relaxation (16 atoms, 5×5×5 k-mesh, spin-polarised, 6 steps): 68 s on 16 vCPUs (AMD EPYC).", "r²SCAN single point with band energies, 2 runs (16 atoms, 784 k-points, spin-polarised): 60 s (bands at 3 k-points) and 2.4 min (bands at 90 k-points) on 16 vCPUs.", "r²SCAN single point with density of states (16 atoms, 4×4×4 k-mesh, 8×8×8 k-mesh for the density of states, spin-polarised): 59 s on 16 vCPUs (Intel Xeon).", "r²SCAN+SOC single point with density of states (16 atoms, 4×4×4 k-mesh, 8×8×8 k-mesh for the density of states): 6.1 min on 16 vCPUs (Intel Xeon).", "Together these used 14 vCPU-hours."]}}